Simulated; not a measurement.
{"formula": "CaF2", "space_group": "P6_3/mmc", "property": "orbital make-up of the electronic states", "method": {"name": "r²SCAN, with Löwdin's projections of the states", "program": "our DFT code", "known_error": "In our tests on 61 crystals, our DFT code and VASP agreed within 0.05 eV on a centre and 1 point on a share nine times in ten, but another choice of orbitals often changes a share by 10 to 60% of itself, and typically moves a centre by 0.1 eV, or by 0.3 for an early metal's d and 0.7 for a metal's p."}, "notes": ["Our DFT code projects the states on free atoms' orbitals, made orthogonal by Löwdin's method, and our own script averages over energy, so counts and shares are approximate.", "A shell's centre is the mean energy of the middle 80% of its filled states, over all its element's atoms, and its marks are the means around their 10% and 90% points. Its count includes its share of the bonds, so a formally empty shell has one too.", "What a shell has below the lowest energy that is counted, as in the 2s bands of N, O and F, is left out, so its count can be short.", "Energies are from the valence-band top, and states are counted down to −12 eV. A shell may have gaps between its marks, so its centre is a mean and needn't be a level. Weight in a distant band can pull a mark far out, and the centre too.", "The shares of the highest filled and the lowest empty state are means over any states that are degenerate with them. Those within 0.3 eV can differ, since a flatter band nearby can outweigh that state.", "The empty d shell of Ca is projected on for the shares, and not for the counts.", "The d shell of Ca is wide enough to take in part of the neighbours' states, so its weight in the filled states can be too high.", "The remaining notes are on the crystal's structure and ground state.", "The gap of a halide in r²SCAN is typically 25 to 35% too narrow, by our tests."], "caution": "Some of these results are doubtful; see the notes after them.", "structure": {"cell": {"a": 3.861, "c": 5.579}, "sites": [["Ca", "2c", "1/3", "2/3", 0.25], ["F", "2a", 0, 0, 0], ["F", "2d", "1/3", "2/3", 0.75]], "relaxed_in": "r²SCAN", "starting_structure": "a calculated one from the Materials Cloud three-dimensional crystals database, as copied in the data set Massive Atomic Diversity"}, "values": {"filled_shells": {"F 2p": {"electrons_per_atom": 5.8, "centre_eV": -1.77, "lower_mark_eV": -3.1, "upper_mark_eV": -0.5}}, "shares_within_0.3_eV_of_the_valence_band_top_percent": {"F 2p": 99, "Ca 3d": 1}, "shares_within_0.3_eV_of_the_conduction_band_bottom_percent": {"Ca 3d": 47, "F 2p": 1, "the rest": 52}, "shares_of_the_highest_filled_state_percent": {"F 2p": 100}, "shares_of_the_lowest_empty_state_percent": {"Ca 3d": 44, "the rest": 56}}, "ground_state": {"method": "r²SCAN", "program": "our DFT code", "energy_above_hull_meV_per_atom": 191, "magnetic_order": "none"}, "notes_on_the_results": {"notes": ["The rest of the states lies in shells that aren't named, such as most elements' outer s, or in no orbital, as between the atoms. At the conduction-band bottom it is so large that the named shells are a poor description. Most metals' empty p shells aren't projected on, so their neighbours' counts and shares take in part of that weight.", "The remaining notes are on the crystal's structure and ground state.", "The crystal lies 191 meV per atom above another structure of this formula, a measured one (COD 2300449) in space group Fm-3m."]}, "run_times": {"this_property": ["Our DFT code, r²SCAN single point with density of states, 2 runs (6 atoms, 320 k-points, 2,890-point k-mesh for the density of states): 7 s each on 4 vCPUs.", "Of these, the runs added for the analysis of the shells (methods run: r²SCAN) used 28 vCPU-seconds.", "Of these, the runs added for the analysis of the band edges (methods run: r²SCAN) used 28 vCPU-seconds.", "A calculation may also rest on runs that weren't added for it."]}}